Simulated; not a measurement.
{"formula": "Ti4Mo3Rh", "space_group": "Pmmm", "property": "electric field gradients and quadrupole couplings", "method": {"name": "r²SCAN", "program": "dft", "known_error": "In our tests on 74 crystals, 83 quadrupole couplings of various elements lay typically 10% from the measured ones, and within 25% four times in five, though small ones can be far off."}, "notes": ["The gradients are for atoms at rest. Vzz is the tensor's principal value of largest size. A coupling is the size of eQVzz/h, for the isotope's tabulated quadrupole moment Q (Stone, IAEA, INDC(NDS)-0833, 2021). A site's number counts its element's sites in the structure's order."], "caution": "Some of these results are doubtful; see the notes after them.", "structure": {"cell": {"a": 3.102, "b": 4.479, "c": 8.857}, "sites": [["Ti", "1a", 0, 0, 0], ["Ti", "1c", 0, 0, 0.5], ["Ti", "2r", 0, 0.5, 0.2533], ["Mo", "1f", 0.5, 0.5, 0], ["Mo", "2s", 0.5, 0, 0.2513], ["Rh", "1h", 0.5, 0.5, 0.5]], "relaxed_in": "r²SCAN", "starting_structure": "a calculated one from the Alexandria database"}, "values": {"sites": {"Ti1": {"Vzz_1e21_V_per_m2": -0.41, "asymmetry": 0.23, "Vzz_axis": "along a", "isotope": "49Ti", "quadrupole_coupling_size_MHz": 2.48, "highest_NQR_line_MHz": 0.528}, "Ti2": {"Vzz_1e21_V_per_m2": -0.89, "asymmetry": 0.36, "Vzz_axis": "along c", "isotope": "49Ti", "quadrupole_coupling_size_MHz": 5.31, "highest_NQR_line_MHz": 1.12}, "Ti3": {"Vzz_1e21_V_per_m2": 0.19, "asymmetry": 0.64, "Vzz_axis": "along c", "isotope": "49Ti", "quadrupole_coupling_size_MHz": 1.14, "highest_NQR_line_MHz": 0.233}, "Mo1": {"Vzz_1e21_V_per_m2": 2.45, "asymmetry": 0.48, "isotope": "95Mo", "quadrupole_coupling_size_MHz": 1.3, "highest_NQR_line_MHz": 0.375}, "Mo2": {"Vzz_1e21_V_per_m2": -2.45, "asymmetry": 0.5, "isotope": "95Mo", "quadrupole_coupling_size_MHz": 1.3, "highest_NQR_line_MHz": 0.374}, "Rh": {"Vzz_1e21_V_per_m2": 7.01, "asymmetry": 0.49}}}, "ground_state": {"method": "r²SCAN", "program": "dft", "energy_above_hull_meV_per_atom": 65, "magnetic_order": "none"}, "notes_on_the_results": {"notes": ["At Ti1, a coarser mesh of k-points changes the gradient by 7%.", "At Mo1, Mo2 and Rh, a coarser mesh of k-points may change the gradient by up to a quarter, or by 0.04 × 10²¹ V/m² where it is small."]}, "run_times": {"this_property": ["r²SCAN single point with electric field gradients, 2 runs (8 atoms): 14 s (1,400 k-points) and 27 s (3,276 k-points) on 16 vCPUs (AMD EPYC)."]}}